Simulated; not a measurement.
{"guest": "H", "face": "CoSi₂(111)", "about": "H in place of Co, from the face inwards. That bears on whether it gathers at the face of a growing film of CoSi2, or is buried in it. The face was cut from the crystal with a = 5.35 Å, with Si outermost. ", "method": "Plane-wave PAW DFT in VASP 6.6.1, with its usual datasets at 450 eV. rev-vdW-DF2 made the structures, from the proposals of the learned potential PET-MAD. RPBE, BEEF-vdW and r²SCAN+rVV10 are single points on those, with all lengths scaled to each one's own lattice. The face is an ideal one, in a small cell with no other defect, and energies are electronic unless they say otherwise. The slab is Co16Si32, 10.7 Å thick with its lowest 12 atoms held, in a cell of 0.50 nm² by 24.3 Å. Its k-mesh is 3×3 for structures and 5×5 for energies, which are extrapolated from a Gaussian smearing of 0.2 eV, and have a dipole correction. The slab's runs have no spin, and each state was tested for a magnet from one start in rev-vdW-DF2. Against rev-vdW-DF2's, lengths are +0.7% in RPBE, +0.2% in BEEF-vdW, -0.7% in r²SCAN+rVV10. The guest is counted from ½ H2, in the gas, and the atom that it replaces from ferromagnetic solid Co, which needn't be in equilibrium with this compound.", "search": "One Co atom was replaced in each of 2 of its planes. At each site, PET-MAD relaxed 32 starts up to 1.5 Å off the site, and DFT the lowest one or two that stayed within 2.4 Å of it and left the other atoms on theirs. Any structure in which whole planes of the film had slid was set aside, even if lower, since these values are for the unfaulted film. The guest may be lower between the atoms, on top of the face, or where a neighbour has filled the site, none of which is sought here, and nor is any barrier.", "known_errors": ["Our check against measurements, mostly quoted ones, had only lone atoms in pure metals, with no halogen and only two on a lattice site. It added the interstitials' zero-point energies. For the deepest H's energy against the enthalpy of solution in the bulk, in 14 cases (H), rev-vdW-DF2 was off by a mean 0.11 eV (24% of their mean size), and by 21% in the changes between them, which met our mark. The first figure is 42% in RPBE, 52% in BEEF-vdW and 23% in r²SCAN+rVV10. For the face's state against the deepest, beside the enthalpy of segregation, in 15 cases (C, S, Si and H), rev-vdW-DF2 was off by a mean 0.29 eV (23% of their mean size), and by 56% in the changes between them, which missed our mark. The first figure is 25% in RPBE, 25% in BEEF-vdW and 30% in r²SCAN+rVV10. Those on a lattice site were off by 0.70 eV (50%) and 0.75 eV (79%), against measurements that we had marked beforehand as weak.", "In random samples, the differences between a case's states and tops moved by a mean 0.01 eV (1% of their mean size) and at most 0.10 eV, in 174 cases, with two more k-points each way in rev-vdW-DF2. Lone atoms' formation energies then moved by a mean 0.01 eV (1% of their mean size) and at most 0.14 eV, in 171 cases. The Bader charges' grid wasn't tested.", "Our DFT code, a second code with its own datasets, differed on the energies between states and tops by a mean 0.02 eV (1% of their mean size) and at most 0.14 eV, in 122 cases, and in r²SCAN+rVV10 by a mean 0.02 eV (1% of their mean size) and at most 0.15 eV, in 122 cases. It didn't repeat the formation energies.", "On lattice sites, a larger slab moved those differences in rev-vdW-DF2 by a mean 0.11 eV (13% of their mean size) and at most 0.53 eV, in 18 cases, and the formation energies by a mean 0.09 eV (5% of their mean size) and at most 0.59 eV, in 20 cases.", "Between the atoms, a larger slab moved those differences in rev-vdW-DF2 by a mean 0.08 eV (4% of their mean size) and at most 0.37 eV, in 9 cases, and the formation energies by a mean 0.05 eV (4% of their mean size) and at most 0.20 eV, in 9 cases.", "With three times the starts, on the same potential, 1 of 119 states and 1 of 15 tops were new or over 0.05 eV lower."], "sites": [{"site_under_the_outermost_atoms_Å": 0.7, "outcome": "No minimum was found with the guest on that site. DFT's starts ended 3 with the guest over 2.4 Å from the site."}, {"site_under_the_outermost_atoms_Å": 3.8, "the_guest_lies": "at the side of the vacancy, whose own cost these energies include", "formation_energy_eV": {"rev-vdW-DF2": 2.56, "RPBE": 2.65, "BEEF-vdW": 2.72, "r²SCAN+rVV10": 2.52, "range": "0.20 eV, 8% of their mean size", "signs": "agree"}, "in_rev-vdW-DF2": {"move_off_the_site_Å": 0.97, "height_over_the_clean_face's_outermost_atoms_Å": -3.69, "nearest_neighbours_Å": {"Si": [1.7, 1.72]}, "bader_charge_e": -0.68, "largest_move_of_a_film_atom_Å": 0.16, "it_and_its_neighbours_Å": "H 0.00 0.00 -3.69; Si 1.08 -1.12 -3.01; Si 1.06 1.04 -4.55"}}], "run_times": ["rev-vdW-DF2 single points on a crystal at several volumes in VASP, 2 runs (2 to 3 atoms): 390 to 432 s each on 16 vCPUs (AMD EPYC).", "RPBE single points on a crystal at several volumes in VASP, 2 runs (2 to 3 atoms): 37 to 76 s each on 16 vCPUs (AMD EPYC).", "BEEF-vdW single points on a crystal at several volumes in VASP, 2 runs (2 to 3 atoms): 399 to 445 s each on 16 vCPUs (AMD EPYC).", "r²SCAN+rVV10 single points on a crystal at several volumes in VASP, 2 runs (2 to 3 atoms): 148 to 214 s each on 16 vCPUs (AMD EPYC).", "a search with the learned potential PET-MAD, 3 runs (48 atoms): 49 to 55 s each on 16 vCPUs (AMD EPYC).", "rev-vdW-DF2 relaxation of a slab in VASP, with the learned potential PET-MAD choosing the steps, 7 runs (48 atoms): 300 to 1,031 s each on 16 vCPUs (AMD EPYC).", "rev-vdW-DF2 single point on a slab in VASP, with Bader's charges by critic2, 3 runs (48 atoms): 342 to 617 s each on 16 vCPUs (AMD EPYC, Intel Xeon).", "RPBE, BEEF-vdW and r²SCAN+rVV10 single points on a slab in VASP, 2 runs (48 atoms): 1,640 to 2,034 s each on 16 vCPUs (AMD EPYC).", "rev-vdW-DF2 test for spin in VASP, 2 runs (48 atoms): 543 to 752 s each on 16 vCPUs (AMD EPYC, Intel Xeon).", "rev-vdW-DF2 relaxation of a molecule, and its single points in four functionals, in VASP (2 atoms): 132 s on 16 vCPUs (AMD EPYC)."]}